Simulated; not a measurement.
{"material": "amorphous Ga₀.₆Ge₀.₄O₁.₂₄N₀.₃₁ on GaN", "family": "amorphous insulators on GaN and silicon carbide", "design": {"channel": "GaN", "host": "Ga", "guest": "Ge", "share": 0.4, "nitrogen": 0.2}, "what": "one periodic stack of amorphous Ga₀.₆Ge₀.₄O₁.₂₄N₀.₃₁ and GaN(0001), with two interfaces", "formula": "Ga150Ge20H18N136O70", "method": "Quenched from the melt with the learned potential PET-MAD, and partly relaxed in r²SCAN with the channel's inner planes held. The barriers use this stack's line-up, HSE06 edges for the channel, and dielectric-dependent PBE0 edges for the vibrating glass. The channel is two mirrored halves, whose backs are capped with hydrogen and face each other across a gap.", "check_against_measurements": {"summary": "Barriers for holes were compared with 18 photoemission values from three groups, mostly of simple oxides on GaN. A change of insulator within one group's values was 0.63 eV off, against 1.03 eV for predicting no change, but among the metal oxides alone it was hardly better than predicting no change. Barriers for electrons failed the same check (1.6 eV off, no better than no change), and oxynitrides, the interface's own dipole and the other properties are unchecked.", "properties": {"barrier for holes": {"bar": "missed, with an error in a change of 0.63 eV, where 0.5 was allowed and predicting no change gives 1.03", "least_change_taken_as_resolved": "0.65 eV"}}, "failed": {"barrier for electrons": "an error in a change of 1.63 eV, against a bar of 0.50 and 1.60 for predicting no change"}}, "known_limit": "Against 12 measured cases on GaN and SiC, ten of this method's conduction edges were within about 0.8 eV, as often high as low. MgO's was about 3 eV too low, and that of an oxide of Al and Ti 1.5 eV too high. So a change in the barrier for electrons between insulators was no better than predicting none.", "caveats": ["By our own rule, a cell is partly crystallised if its cations' strongest Bragg peak is over half a perfect crystal's. Glassy ones have 0.15 to 0.4 of it, and some lie between.", "The hybrid's gaps of these glasses can miss those of real films by about 2 eV either way. Silica's is 9.9 eV against a measured 8.9 (Afanas'ev and Stesmans, 2000), and MgO's barriers on GaN are 2.3 eV for holes and 0.1 for electrons, against a measured 1.2 and 2.8 (Supardan and colleagues, 2019)."], "against_photoemission": "This very pair wasn't compared. In the check's Ga₂O₃ on GaN, the insulator's conduction edge over the channel's valence edge is 0.38 eV below one group's measured value, and the barrier for holes is within 0.1 eV of one group's measured value. Nitrogen moves the valence edge, and this design may miss by another amount.", "quench_ps": 13.8, "partly_crystallised": false, "strongest_bragg_peak_of_the_cations": 0.144, "barriers_ev": {"electrons": 0.09, "holes": 1.01}, "r2scan_gap_at_one_k_point_ev": 0.816, "largest_force_left_ev_angstrom": 0.482, "structure_from_learned_potential": {"lattice_angstrom": [[9.567, 5.524, 0.0], [-9.567, 5.524, 0.0], [0.0, 0.0, 48.061]], "sites_fractional": [["Ga", 0.0004, 0.4978, 0.5807], ["Ga", 0.1667, 0.8276, 0.584], ["Ga", 0.0079, 0.0031, 0.5829], ["Ga", 0.1765, 0.3376, 0.5848], ["Ga", 0.3369, 0.6664, 0.5863], ["Ga", 0.3396, 0.1677, 0.5824], ["Ga", 0.5077, 0.5064, 0.5843], ["Ga", 0.6646, 0.836, 0.5798], ["Ga", 0.5044, 0.0011, 0.5833], ["Ga", 0.67, 0.3348, 0.5836], ["Ga", 0.8338, 0.6692, 0.5825], ["Ga", 0.8376, 0.1685, 0.5845], ["N", 0.1699, 0.6651, 0.5706], ["N", 0.3331, 0.9965, 0.5713], ["N", 0.1728, 0.1705, 0.5706], ["N", 0.3402, 0.5026, 0.5711], ["N", 0.4959, 0.8325, 0.5696], ["N", 0.5041, 0.3383, 0.5709], ["N", 0.6696, 0.6697, 0.5697], ["N", 0.839, 0.0015, 0.571], ["N", 0.6704, 0.1675, 0.5695], ["N", 0.835, 0.5037, 0.5701], ["N", 0.0029, 0.8332, 0.5707], ["N", 0.0072, 0.3325, 0.5707], ["Ga", 0.1681, 0.667, 0.5298], ["Ga", 0.3334, 0.9991, 0.5299], ["Ga", 0.1677, 0.1679, 0.5297], ["Ga", 0.3342, 0.5007, 0.5303], ["Ga", 0.4979, 0.8329, 0.5293], ["Ga", 0.5009, 0.3346, 0.5298], ["Ga", 0.6665, 0.6662, 0.529], ["Ga", 0.8347, 0.0013, 0.5297], ["Ga", 0.6672, 0.1666, 0.5296], ["Ga", 0.833, 0.5001, 0.5293], ["Ga", 0.0007, 0.8332, 0.5296], ["Ga", 0.0011, 0.3323, 0.5297], ["N", 0.0, 0.5, 0.5164], ["N", 0.1667, 0.8333, 0.5164], ["N", 0.0, 0.0, 0.5164], ["N", 0.1667, 0.3333, 0.5164], ["N", 0.3333, 0.6667, 0.5164], ["N", 0.3333, 0.1667, 0.5164], ["N", 0.5, 0.5, 0.5164], ["N", 0.6667, 0.8333, 0.5164], ["N", 0.5, 0.0, 0.5164], ["N", 0.6667, 0.3333, 0.5164], ["N", 0.8333, 0.6667, 0.5164], ["N", 0.8333, 0.1667, 0.5164], ["Ga", 0.0, 0.5, 0.4757], ["Ga", 0.1667, 0.8333, 0.4757], ["Ga", 0.0, 0.0, 0.4757], ["Ga", 0.1667, 0.3333, 0.4757], ["Ga", 0.3333, 0.6667, 0.4757], ["Ga", 0.3333, 0.1667, 0.4757], ["Ga", 0.5, 0.5, 0.4757], ["Ga", 0.6667, 0.8333, 0.4757], ["Ga", 0.5, 0.0, 0.4757], ["Ga", 0.6667, 0.3333, 0.4757], ["Ga", 0.8333, 0.6667, 0.4757], ["Ga", 0.8333, 0.1667, 0.4757], ["N", 0.1667, 0.6667, 0.4624], ["N", 0.3333, 1.0, 0.4624], ["N", 0.1667, 0.1667, 0.4624], ["N", 0.3333, 0.5, 0.4624], ["N", 0.5, 0.8333, 0.4624], ["N", 0.5, 0.3333, 0.4624], ["N", 0.6667, 0.6667, 0.4624], ["N", 0.8333, 1.0, 0.4624], ["N", 0.6667, 0.1667, 0.4624], ["N", 0.8333, 0.5, 0.4624], ["N", 0.0, 0.8333, 0.4624], ["N", 1.0, 0.3333, 0.4624], ["Ga", 0.1667, 0.6667, 0.4217], ["Ga", 0.3333, 1.0, 0.4217], ["Ga", 0.1667, 0.1667, 0.4217], ["Ga", 0.3333, 0.5, 0.4217], ["Ga", 0.5, 0.8333, 0.4217], ["Ga", 0.5, 0.3333, 0.4217], ["Ga", 0.6667, 0.6667, 0.4217], ["Ga", 0.8333, 1.0, 0.4217], ["Ga", 0.6667, 0.1667, 0.4217], ["Ga", 0.8333, 0.5, 0.4217], ["Ga", 0.0, 0.8333, 0.4217], ["Ga", 1.0, 0.3333, 0.4217], ["N", 0.0, 0.5, 0.4084], ["N", 0.1667, 0.8333, 0.4084], ["N", 0.0, 0.0, 0.4084], ["N", 0.1667, 0.3333, 0.4084], ["N", 0.3333, 0.6667, 0.4084], ["N", 0.3333, 0.1667, 0.4084], ["N", 0.5, 0.5, 0.4084], ["N", 0.6667, 0.8333, 0.4084], ["N", 0.5, 0.0, 0.4084], ["N", 0.6667, 0.3333, 0.4084], ["N", 0.8333, 0.6667, 0.4084], ["N", 0.8333, 0.1667, 0.4084], ["Ga", 0.0, 0.5, 0.3676], ["Ga", 0.1667, 0.8333, 0.3676], ["Ga", 0.0, 0.0, 0.3676], ["Ga", 0.1667, 0.3333, 0.3676], ["Ga", 0.3333, 0.6667, 0.3676], ["Ga", 0.3333, 0.1667, 0.3676], ["Ga", 0.5, 0.5, 0.3676], ["Ga", 0.6667, 0.8333, 0.3676], ["Ga", 0.5, 0.0, 0.3676], ["Ga", 0.6667, 0.3333, 0.3676], ["Ga", 0.8333, 0.6667, 0.3676], ["Ga", 0.8333, 0.1667, 0.3676], ["N", 0.1667, 0.6667, 0.3543], ["N", 0.3333, 1.0, 0.3543], ["N", 0.1667, 0.1667, 0.3543], ["N", 0.3333, 0.5, 0.3543], ["N", 0.5, 0.8333, 0.3543], ["N", 0.5, 0.3333, 0.3543], ["N", 0.6667, 0.6667, 0.3543], ["N", 0.8333, 1.0, 0.3543], ["N", 0.6667, 0.1667, 0.3543], ["N", 0.8333, 0.5, 0.3543], ["N", 0.0, 0.8333, 0.3543], ["N", 1.0, 0.3333, 0.3543], ["H", 0.3333, 1.0, 0.3331], ["H", 0.1667, 0.1667, 0.3331], ["H", 0.3333, 0.5, 0.3331], ["H", 0.5, 0.8333, 0.3331], ["H", 0.6667, 0.6667, 0.3331], ["H", 0.6667, 0.1667, 0.3331], ["H", 0.8333, 0.5, 0.3331], ["H", 0.0, 0.8333, 0.3331], ["H", 1.0, 0.3333, 0.3331], ["Ga", 0.0024, 0.5053, 0.9989], ["Ga", 0.166, 0.8383, 0.0005], ["Ga", 0.0009, 0.0053, 0.9987], ["Ga", 0.1722, 0.3385, 0.9998], ["Ga", 0.3414, 0.6683, 0.0007], ["Ga", 0.3353, 0.1708, 0.0026], ["Ga", 0.5014, 0.5024, 0.0044], ["Ga", 0.6724, 0.8382, 0.9994], ["Ga", 0.4987, 0.998, 0.0001], ["Ga", 0.6647, 0.3329, 0.0027], ["Ga", 0.8297, 0.6645, 0.0002], ["Ga", 0.838, 0.1822, 0.9962], ["N", 0.1722, 0.6726, 0.0118], ["N", 0.3349, 0.002, 0.0135], ["N", 0.1656, 0.1681, 0.0137], ["N", 0.3342, 0.5025, 0.0152], ["N", 0.5056, 0.8354, 0.0131], ["N", 0.4996, 0.3332, 0.016], ["N", 0.669, 0.6735, 0.0143], ["N", 0.8358, 0.0106, 0.0108], ["N", 0.667, 0.1641, 0.0123], ["N", 0.8367, 0.5017, 0.0138], ["N", 0.9976, 0.8353, 0.0123], ["N", 0.0035, 0.3391, 0.0125], ["Ga", 0.1672, 0.667, 0.0535], ["Ga", 0.3339, 0.0002, 0.0543], ["Ga", 0.166, 0.1669, 0.0541], ["Ga", 0.3326, 0.4998, 0.055], ["Ga", 0.5011, 0.8333, 0.054], ["Ga", 0.4999, 0.3329, 0.0556], ["Ga", 0.6676, 0.6684, 0.0546], ["Ga", 0.834, 0.0023, 0.0529], ["Ga", 0.6675, 0.1658, 0.0536], ["Ga", 0.8346, 0.5007, 0.0542], ["Ga", 0.9994, 0.8338, 0.0536], ["Ga", 0.0001, 0.3337, 0.0533], ["N", 0.0, 0.5, 0.0674], ["N", 0.1667, 0.8333, 0.0674], ["N", 0.0, 0.0, 0.0674], ["N", 0.1667, 0.3333, 0.0674], ["N", 0.3333, 0.6667, 0.0674], ["N", 0.3333, 0.1667, 0.0674], ["N", 0.5, 0.5, 0.0674], ["N", 0.6667, 0.8333, 0.0674], ["N", 0.5, 0.0, 0.0674], ["N", 0.6667, 0.3333, 0.0674], ["N", 0.8333, 0.6667, 0.0674], ["N", 0.8333, 0.1667, 0.0674], ["Ga", 0.0, 0.5, 0.1081], ["Ga", 0.1667, 0.8333, 0.1081], ["Ga", 0.0, 0.0, 0.1081], ["Ga", 0.1667, 0.3333, 0.1081], ["Ga", 0.3333, 0.6667, 0.1081], ["Ga", 0.3333, 0.1667, 0.1081], ["Ga", 0.5, 0.5, 0.1081], ["Ga", 0.6667, 0.8333, 0.1081], ["Ga", 0.5, 0.0, 0.1081], ["Ga", 0.6667, 0.3333, 0.1081], ["Ga", 0.8333, 0.6667, 0.1081], ["Ga", 0.8333, 0.1667, 0.1081], ["N", 0.1667, 0.6667, 0.1214], ["N", 0.3333, 1.0, 0.1214], ["N", 0.1667, 0.1667, 0.1214], ["N", 0.3333, 0.5, 0.1214], ["N", 0.5, 0.8333, 0.1214], ["N", 0.5, 0.3333, 0.1214], ["N", 0.6667, 0.6667, 0.1214], ["N", 0.8333, 1.0, 0.1214], ["N", 0.6667, 0.1667, 0.1214], ["N", 0.8333, 0.5, 0.1214], ["N", 0.0, 0.8333, 0.1214], ["N", 1.0, 0.3333, 0.1214], ["Ga", 0.1667, 0.6667, 0.1621], ["Ga", 0.3333, 1.0, 0.1621], ["Ga", 0.1667, 0.1667, 0.1621], ["Ga", 0.3333, 0.5, 0.1621], ["Ga", 0.5, 0.8333, 0.1621], ["Ga", 0.5, 0.3333, 0.1621], ["Ga", 0.6667, 0.6667, 0.1621], ["Ga", 0.8333, 1.0, 0.1621], ["Ga", 0.6667, 0.1667, 0.1621], ["Ga", 0.8333, 0.5, 0.1621], ["Ga", 0.0, 0.8333, 0.1621], ["Ga", 1.0, 0.3333, 0.1621], ["N", 0.0, 0.5, 0.1754], ["N", 0.1667, 0.8333, 0.1754], ["N", 0.0, 0.0, 0.1754], ["N", 0.1667, 0.3333, 0.1754], ["N", 0.3333, 0.6667, 0.1754], ["N", 0.3333, 0.1667, 0.1754], ["N", 0.5, 0.5, 0.1754], ["N", 0.6667, 0.8333, 0.1754], ["N", 0.5, 0.0, 0.1754], ["N", 0.6667, 0.3333, 0.1754], ["N", 0.8333, 0.6667, 0.1754], ["N", 0.8333, 0.1667, 0.1754], ["Ga", 0.0, 0.5, 0.2162], ["Ga", 0.1667, 0.8333, 0.2162], ["Ga", 0.0, 0.0, 0.2162], ["Ga", 0.1667, 0.3333, 0.2162], ["Ga", 0.3333, 0.6667, 0.2162], ["Ga", 0.3333, 0.1667, 0.2162], ["Ga", 0.5, 0.5, 0.2162], ["Ga", 0.6667, 0.8333, 0.2162], ["Ga", 0.5, 0.0, 0.2162], ["Ga", 0.6667, 0.3333, 0.2162], ["Ga", 0.8333, 0.6667, 0.2162], ["Ga", 0.8333, 0.1667, 0.2162], ["N", 0.1667, 0.6667, 0.2295], ["N", 0.3333, 1.0, 0.2295], ["N", 0.1667, 0.1667, 0.2295], ["N", 0.3333, 0.5, 0.2295], ["N", 0.5, 0.8333, 0.2295], ["N", 0.5, 0.3333, 0.2295], ["N", 0.6667, 0.6667, 0.2295], ["N", 0.8333, 1.0, 0.2295], ["N", 0.6667, 0.1667, 0.2295], ["N", 0.8333, 0.5, 0.2295], ["N", 0.0, 0.8333, 0.2295], ["N", 1.0, 0.3333, 0.2295], ["H", 0.3333, 1.0, 0.2507], ["H", 0.1667, 0.1667, 0.2507], ["H", 0.3333, 0.5, 0.2507], ["H", 0.5, 0.8333, 0.2507], ["H", 0.6667, 0.6667, 0.2507], ["H", 0.6667, 0.1667, 0.2507], ["H", 0.8333, 0.5, 0.2507], ["H", 0.0, 0.8333, 0.2507], ["H", 1.0, 0.3333, 0.2507], ["Ga", 0.3536, 0.3466, 0.9455], ["Ga", 0.5586, 0.2421, 0.7392], ["O", 0.7862, 0.4607, 0.9221], ["O", 0.5353, 0.5589, 0.6243], ["O", 0.229, 0.5215, 0.738], ["Ge", 0.6636, 0.4775, 0.9501], ["Ga", 0.6416, 0.4288, 0.8913], ["Ga", 0.0376, 0.2235, 0.9368], ["O", 0.613, 0.9726, 0.6729], ["Ga", 0.439, 0.0972, 0.8946], ["Ga", 0.3214, 0.7204, 0.7411], ["N", 0.3638, 0.8515, 0.7709], ["Ga", 0.4638, 0.1922, 0.7991], ["Ga", 0.0059, 0.8347, 0.6377], ["O", 0.2255, 0.3349, 0.6241], ["O", 0.6244, 0.8207, 0.9065], ["N", 0.0639, 0.4038, 0.9161], ["O", 0.0649, 0.0076, 0.6204], ["O", 0.2133, 0.1529, 0.6751], ["Ge", 0.9932, 0.715, 0.8044], ["O", 0.9463, 0.0408, 0.7036], ["O", 0.0497, 0.3389, 0.793], ["Ge", 0.6333, 0.9702, 0.7483], ["Ga", 0.5464, 0.4806, 0.7665], ["Ga", 0.5648, 0.8097, 0.6935], ["O", 0.8206, 0.9245, 0.6503], ["O", 0.2892, 0.0962, 0.7819], ["O", 0.3569, 0.1655, 0.6217], ["Ga", 0.7123, 0.6391, 0.8351], ["N", 0.6754, 0.3339, 0.6227], ["Ge", 0.173, 0.0529, 0.9423], ["Ge", 0.5496, 0.5345, 0.6947], ["N", 0.1079, 0.1976, 0.7547], ["Ge", 0.1849, 0.9133, 0.8539], ["Ge", 0.9619, 0.1585, 0.729], ["O", 0.829, 0.0969, 0.7577], ["O", 0.7911, 0.6397, 0.9631], ["O", 0.1225, 0.7741, 0.6232], ["O", 0.6642, 0.0002, 0.8638], ["Ga", 0.1898, 0.5193, 0.9454], ["O", 0.6798, 0.8528, 0.9584], ["Ga", 0.3571, 0.5126, 0.641], ["N", 0.7459, 0.5761, 0.8688], ["O", 0.565, 0.5491, 0.731], ["N", 0.6646, 0.7198, 0.6792], ["O", 0.3145, 0.4069, 0.8495], ["Ga", 0.0062, 0.3511, 0.8787], ["Ga", 0.4846, 0.0045, 0.6935], ["O", 0.5205, 0.0143, 0.6223], ["O", 0.4633, 0.9413, 0.9622], ["Ge", 0.6833, 0.7275, 0.638], ["O", 0.0731, 0.7871, 0.8764], ["Ga", 0.7256, 0.0942, 0.9001], ["O", 0.7126, 0.3661, 0.7202], ["Ge", 0.1635, 0.9933, 0.6907], ["O", 0.3627, 0.6543, 0.9616], ["Ga", 0.0742, 0.4925, 0.7127], ["O", 0.3337, 0.7747, 0.9197], ["O", 0.1952, 0.1958, 0.9199], ["Ge", 0.3146, 0.8914, 0.9406], ["O", 0.9601, 0.5431, 0.8005], ["O", 0.5674, 0.0782, 0.7306], ["O", 0.9813, 0.4785, 0.62], ["O", 0.8257, 0.7119, 0.6225], ["O", 0.0247, 0.5216, 0.9597], ["Ge", 0.0626, 0.4774, 0.8151], ["O", 0.428, 0.8142, 0.8318], ["O", 0.4762, 0.2618, 0.8793], ["O", 0.1265, 0.5797, 0.6747], ["O", 0.604, 0.5655, 0.8028], ["Ga", 0.8915, 0.7402, 0.8838], ["O", 0.5407, 0.1782, 0.6751], ["N", 0.1204, 0.6762, 0.7248], ["O", 0.8919, 0.8114, 0.9181], ["Ga", 0.2052, 0.1693, 0.6379], ["O", 0.0414, 0.471, 0.8501], ["Ge", 0.9914, 0.0528, 0.8496], ["O", 0.3929, 0.5024, 0.6787], ["Ge", 0.8372, 0.9102, 0.936], ["O", 0.8561, 0.8988, 0.8677], ["Ga", 0.5238, 0.997, 0.8402], ["O", 0.6858, 0.8925, 0.7231], ["Ga", 0.3262, 0.248, 0.8559], ["Ga", 0.4227, 0.4585, 0.8187], ["Ga", 0.2241, 0.7535, 0.6908], ["Ga", 0.1443, 0.6185, 0.6364], ["O", 0.3213, 0.173, 0.9634], ["Ga", 0.2033, 0.3992, 0.7658], ["Ge", 0.2404, 0.1275, 0.7497], ["O", 0.5056, 0.4797, 0.967], ["O", 0.864, 0.0654, 0.9175], ["Ge", 0.3141, 0.7758, 0.8051], ["N", 0.84, 0.1743, 0.6242], ["O", 0.6245, 0.4568, 0.6746], ["O", 0.6001, 0.7152, 0.8455], ["O", 0.926, 0.0301, 0.8152], ["N", 0.1635, 0.0655, 0.8524], ["N", 0.1492, 0.974, 0.728], ["N", 0.0023, 0.0196, 0.958], ["Ga", 0.9689, 0.1442, 0.7869], ["O", 0.5365, 0.4271, 0.9218], ["O", 0.2835, 0.0073, 0.9188], ["Ge", 0.828, 0.3264, 0.6338], ["O", 0.8231, 0.2822, 0.895], ["O", 0.6523, 0.3281, 0.9653], ["O", 0.6292, 0.8305, 0.6184], ["O", 0.8985, 0.7566, 0.8262], ["O", 0.8677, 0.2372, 0.9566], ["O", 0.2879, 0.9386, 0.6797], ["Ge", 0.6877, 0.3475, 0.6849], ["Ga", 0.0777, 0.7958, 0.7417], ["N", 0.4014, 0.8017, 0.7054], ["N", 0.9984, 0.8461, 0.677], ["Ge", 0.8579, 0.8868, 0.6836], ["O", 0.3679, 0.988, 0.8619], ["O", 0.5574, 0.0604, 0.9127], ["O", 0.9965, 0.1969, 0.8634], ["O", 0.5612, 0.1121, 0.8116], ["O", 0.9822, 0.7783, 0.7723], ["N", 0.1938, 0.3581, 0.9605], ["O", 0.4439, 0.299, 0.8249], ["O", 0.84, 0.3672, 0.6701], ["O", 0.1727, 0.8143, 0.8199], ["O", 0.9699, 0.3054, 0.7148], ["Ge", 0.6681, 0.8405, 0.8706], ["Ga", 0.5028, 0.8018, 0.9381], ["O", 0.3915, 0.2341, 0.7297], ["Ge", 0.8948, 0.3842, 0.9322], ["N", 0.3118, 0.6391, 0.6252], ["Ga", 0.5165, 0.1721, 0.6352], ["O", 0.366, 0.4289, 0.7808], ["O", 0.1733, 0.876, 0.9612], ["Ga", 0.6882, 0.0067, 0.6375], ["N", 0.4906, 0.8261, 0.7673], ["O", 0.232, 0.5909, 0.802], ["O", 0.5805, 0.3311, 0.7727]]}, "structure_after_r2scan": {"lattice_angstrom": [[9.567, 5.524, 0.0], [-9.567, 5.524, 0.0], [0.0, 0.0, 48.061]], "sites_fractional": [["Ga", 0.996, 0.4959, 0.5814], ["Ga", 0.162, 0.8268, 0.5845], ["Ga", 0.0043, 0.0017, 0.583], ["Ga", 0.1712, 0.3353, 0.5841], ["Ga", 0.3314, 0.6638, 0.5861], ["Ga", 0.3357, 0.1661, 0.5825], ["Ga", 0.5024, 0.5043, 0.5844], ["Ga", 0.6621, 0.8343, 0.5817], ["Ga", 0.4986, 0.9978, 0.5849], ["Ga", 0.6657, 0.3321, 0.5842], ["Ga", 0.8287, 0.6673, 0.5839], ["Ga", 0.8324, 0.1644, 0.5857], ["N", 0.1648, 0.6637, 0.5705], ["N", 0.3285, 0.9948, 0.5709], ["N", 0.1691, 0.1682, 0.5701], ["N", 0.3355, 0.5006, 0.5705], ["N", 0.4941, 0.8308, 0.5703], ["N", 0.5011, 0.3367, 0.5708], ["N", 0.6661, 0.6686, 0.5699], ["N", 0.8353, 0.0002, 0.5711], ["N", 0.6669, 0.1647, 0.5701], ["N", 0.831, 0.5023, 0.5705], ["N", 0.9977, 0.8312, 0.5708], ["N", 0.0011, 0.33, 0.5709], ["Ga", 0.1674, 0.6668, 0.53], ["Ga", 0.3329, 0.9988, 0.5302], ["Ga", 0.1674, 0.1675, 0.5297], ["Ga", 0.3338, 0.5005, 0.5302], ["Ga", 0.4981, 0.833, 0.53], ["Ga", 0.5007, 0.3345, 0.5301], ["Ga", 0.6664, 0.6665, 0.5295], ["Ga", 0.8339, 0.001, 0.5301], ["Ga", 0.6667, 0.166, 0.5302], ["Ga", 0.8324, 0.5003, 0.5298], ["Ga", 0.9999, 0.8327, 0.53], ["Ga", 0.0001, 0.3319, 0.5301], ["N", 0.0, 0.5, 0.5164], ["N", 0.1667, 0.8333, 0.5164], ["N", 0.0, 0.0, 0.5164], ["N", 0.1667, 0.3333, 0.5164], ["N", 0.3333, 0.6667, 0.5164], ["N", 0.3333, 0.1667, 0.5164], ["N", 0.5, 0.5, 0.5164], ["N", 0.6667, 0.8333, 0.5164], ["N", 0.5, 0.0, 0.5164], ["N", 0.6667, 0.3333, 0.5164], ["N", 0.8333, 0.6667, 0.5164], ["N", 0.8333, 0.1667, 0.5164], ["Ga", 0.0, 0.5, 0.4757], ["Ga", 0.1667, 0.8333, 0.4757], ["Ga", 0.0, 0.0, 0.4757], ["Ga", 0.1667, 0.3333, 0.4757], ["Ga", 0.3333, 0.6667, 0.4757], ["Ga", 0.3333, 0.1667, 0.4757], ["Ga", 0.5, 0.5, 0.4757], ["Ga", 0.6667, 0.8333, 0.4757], ["Ga", 0.5, 0.0, 0.4757], ["Ga", 0.6667, 0.3333, 0.4757], ["Ga", 0.8333, 0.6667, 0.4757], ["Ga", 0.8333, 0.1667, 0.4757], ["N", 0.1667, 0.6667, 0.4624], ["N", 0.3333, 1.0, 0.4624], ["N", 0.1667, 0.1667, 0.4624], ["N", 0.3333, 0.5, 0.4624], ["N", 0.5, 0.8333, 0.4624], ["N", 0.5, 0.3333, 0.4624], ["N", 0.6667, 0.6667, 0.4624], ["N", 0.8333, 1.0, 0.4624], ["N", 0.6667, 0.1667, 0.4624], ["N", 0.8333, 0.5, 0.4624], ["N", 0.0, 0.8333, 0.4624], ["N", 1.0, 0.3333, 0.4624], ["Ga", 0.1667, 0.6667, 0.4217], ["Ga", 0.3333, 1.0, 0.4217], ["Ga", 0.1667, 0.1667, 0.4217], ["Ga", 0.3333, 0.5, 0.4217], ["Ga", 0.5, 0.8333, 0.4217], ["Ga", 0.5, 0.3333, 0.4217], ["Ga", 0.6667, 0.6667, 0.4217], ["Ga", 0.8333, 1.0, 0.4217], ["Ga", 0.6667, 0.1667, 0.4217], ["Ga", 0.8333, 0.5, 0.4217], ["Ga", 0.0, 0.8333, 0.4217], ["Ga", 1.0, 0.3333, 0.4217], ["N", 0.0, 0.5, 0.4084], ["N", 0.1667, 0.8333, 0.4084], ["N", 0.0, 0.0, 0.4084], ["N", 0.1667, 0.3333, 0.4084], ["N", 0.3333, 0.6667, 0.4084], ["N", 0.3333, 0.1667, 0.4084], ["N", 0.5, 0.5, 0.4084], ["N", 0.6667, 0.8333, 0.4084], ["N", 0.5, 0.0, 0.4084], ["N", 0.6667, 0.3333, 0.4084], ["N", 0.8333, 0.6667, 0.4084], ["N", 0.8333, 0.1667, 0.4084], ["Ga", 0.0, 0.5, 0.3676], ["Ga", 0.1667, 0.8333, 0.3676], ["Ga", 0.0, 0.0, 0.3676], ["Ga", 0.1667, 0.3333, 0.3676], ["Ga", 0.3333, 0.6667, 0.3676], ["Ga", 0.3333, 0.1667, 0.3676], ["Ga", 0.5, 0.5, 0.3676], ["Ga", 0.6667, 0.8333, 0.3676], ["Ga", 0.5, 0.0, 0.3676], ["Ga", 0.6667, 0.3333, 0.3676], ["Ga", 0.8333, 0.6667, 0.3676], ["Ga", 0.8333, 0.1667, 0.3676], ["N", 0.1667, 0.6667, 0.3543], ["N", 0.3333, 1.0, 0.3543], ["N", 0.1667, 0.1667, 0.3543], ["N", 0.3333, 0.5, 0.3543], ["N", 0.5, 0.8333, 0.3543], ["N", 0.5, 0.3333, 0.3543], ["N", 0.6667, 0.6667, 0.3543], ["N", 0.8333, 1.0, 0.3543], ["N", 0.6667, 0.1667, 0.3543], ["N", 0.8333, 0.5, 0.3543], ["N", 0.0, 0.8333, 0.3543], ["N", 1.0, 0.3333, 0.3543], ["H", 0.3333, 1.0, 0.3331], ["H", 0.1667, 0.1667, 0.3331], ["H", 0.3333, 0.5, 0.3331], ["H", 0.5, 0.8333, 0.3331], ["H", 0.6667, 0.6667, 0.3331], ["H", 0.6667, 0.1667, 0.3331], ["H", 0.8333, 0.5, 0.3331], ["H", 0.0, 0.8333, 0.3331], ["H", 1.0, 0.3333, 0.3331], ["Ga", 0.0005, 0.5037, 0.9993], ["Ga", 0.1698, 0.8387, 0.9991], ["Ga", 0.9989, 0.9995, 0.9987], ["Ga", 0.1683, 0.3367, 0.9985], ["Ga", 0.3383, 0.6641, 0.001], ["Ga", 0.3348, 0.1695, 0.0017], ["Ga", 0.5006, 0.5009, 0.0038], ["Ga", 0.6703, 0.8349, 0.9998], ["Ga", 0.4992, 0.9953, 0.9998], ["Ga", 0.6638, 0.3316, 0.0019], ["Ga", 0.829, 0.6622, 0.0002], ["Ga", 0.8362, 0.1808, 0.9965], ["N", 0.1713, 0.6715, 0.0118], ["N", 0.3369, 0.0024, 0.0133], ["N", 0.1643, 0.1665, 0.0129], ["N", 0.3319, 0.4978, 0.0149], ["N", 0.5035, 0.8322, 0.0134], ["N", 0.499, 0.3317, 0.0156], ["N", 0.6679, 0.6711, 0.0146], ["N", 0.8348, 0.008, 0.0109], ["N", 0.6654, 0.163, 0.0124], ["N", 0.8346, 0.4991, 0.014], ["N", 0.9995, 0.8319, 0.0123], ["N", 0.0024, 0.3377, 0.0127], ["Ga", 0.1669, 0.6673, 0.0534], ["Ga", 0.3341, 0.0004, 0.054], ["Ga", 0.1659, 0.1671, 0.0536], ["Ga", 0.3322, 0.499, 0.0547], ["Ga", 0.5008, 0.833, 0.0541], ["Ga", 0.4998, 0.3326, 0.0552], ["Ga", 0.6673, 0.6679, 0.0546], ["Ga", 0.8339, 0.002, 0.0529], ["Ga", 0.667, 0.1657, 0.0535], ["Ga", 0.8341, 0.5002, 0.0542], ["Ga", 1.0, 0.8332, 0.0534], ["Ga", 0.0003, 0.3337, 0.0533], ["N", 0.0, 0.5, 0.0674], ["N", 0.1667, 0.8333, 0.0674], ["N", 0.0, 0.0, 0.0674], ["N", 0.1667, 0.3333, 0.0674], ["N", 0.3333, 0.6667, 0.0674], ["N", 0.3333, 0.1667, 0.0674], ["N", 0.5, 0.5, 0.0674], ["N", 0.6667, 0.8333, 0.0674], ["N", 0.5, 0.0, 0.0674], ["N", 0.6667, 0.3333, 0.0674], ["N", 0.8333, 0.6667, 0.0674], ["N", 0.8333, 0.1667, 0.0674], ["Ga", 0.0, 0.5, 0.1081], ["Ga", 0.1667, 0.8333, 0.1081], ["Ga", 0.0, 0.0, 0.1081], ["Ga", 0.1667, 0.3333, 0.1081], ["Ga", 0.3333, 0.6667, 0.1081], ["Ga", 0.3333, 0.1667, 0.1081], ["Ga", 0.5, 0.5, 0.1081], ["Ga", 0.6667, 0.8333, 0.1081], ["Ga", 0.5, 0.0, 0.1081], ["Ga", 0.6667, 0.3333, 0.1081], ["Ga", 0.8333, 0.6667, 0.1081], ["Ga", 0.8333, 0.1667, 0.1081], ["N", 0.1667, 0.6667, 0.1214], ["N", 0.3333, 1.0, 0.1214], ["N", 0.1667, 0.1667, 0.1214], ["N", 0.3333, 0.5, 0.1214], ["N", 0.5, 0.8333, 0.1214], ["N", 0.5, 0.3333, 0.1214], ["N", 0.6667, 0.6667, 0.1214], ["N", 0.8333, 1.0, 0.1214], ["N", 0.6667, 0.1667, 0.1214], ["N", 0.8333, 0.5, 0.1214], ["N", 0.0, 0.8333, 0.1214], ["N", 1.0, 0.3333, 0.1214], ["Ga", 0.1667, 0.6667, 0.1621], ["Ga", 0.3333, 1.0, 0.1621], ["Ga", 0.1667, 0.1667, 0.1621], ["Ga", 0.3333, 0.5, 0.1621], ["Ga", 0.5, 0.8333, 0.1621], ["Ga", 0.5, 0.3333, 0.1621], ["Ga", 0.6667, 0.6667, 0.1621], ["Ga", 0.8333, 1.0, 0.1621], ["Ga", 0.6667, 0.1667, 0.1621], ["Ga", 0.8333, 0.5, 0.1621], ["Ga", 0.0, 0.8333, 0.1621], ["Ga", 1.0, 0.3333, 0.1621], ["N", 0.0, 0.5, 0.1754], ["N", 0.1667, 0.8333, 0.1754], ["N", 0.0, 0.0, 0.1754], ["N", 0.1667, 0.3333, 0.1754], ["N", 0.3333, 0.6667, 0.1754], ["N", 0.3333, 0.1667, 0.1754], ["N", 0.5, 0.5, 0.1754], ["N", 0.6667, 0.8333, 0.1754], ["N", 0.5, 0.0, 0.1754], ["N", 0.6667, 0.3333, 0.1754], ["N", 0.8333, 0.6667, 0.1754], ["N", 0.8333, 0.1667, 0.1754], ["Ga", 0.0, 0.5, 0.2162], ["Ga", 0.1667, 0.8333, 0.2162], ["Ga", 0.0, 0.0, 0.2162], ["Ga", 0.1667, 0.3333, 0.2162], ["Ga", 0.3333, 0.6667, 0.2162], ["Ga", 0.3333, 0.1667, 0.2162], ["Ga", 0.5, 0.5, 0.2162], ["Ga", 0.6667, 0.8333, 0.2162], ["Ga", 0.5, 0.0, 0.2162], ["Ga", 0.6667, 0.3333, 0.2162], ["Ga", 0.8333, 0.6667, 0.2162], ["Ga", 0.8333, 0.1667, 0.2162], ["N", 0.1667, 0.6667, 0.2295], ["N", 0.3333, 1.0, 0.2295], ["N", 0.1667, 0.1667, 0.2295], ["N", 0.3333, 0.5, 0.2295], ["N", 0.5, 0.8333, 0.2295], ["N", 0.5, 0.3333, 0.2295], ["N", 0.6667, 0.6667, 0.2295], ["N", 0.8333, 1.0, 0.2295], ["N", 0.6667, 0.1667, 0.2295], ["N", 0.8333, 0.5, 0.2295], ["N", 0.0, 0.8333, 0.2295], ["N", 1.0, 0.3333, 0.2295], ["H", 0.3333, 1.0, 0.2507], ["H", 0.1667, 0.1667, 0.2507], ["H", 0.3333, 0.5, 0.2507], ["H", 0.5, 0.8333, 0.2507], ["H", 0.6667, 0.6667, 0.2507], ["H", 0.6667, 0.1667, 0.2507], ["H", 0.8333, 0.5, 0.2507], ["H", 0.0, 0.8333, 0.2507], ["H", 1.0, 0.3333, 0.2507], ["Ga", 0.345, 0.3475, 0.9452], ["Ga", 0.5436, 0.2446, 0.7388], ["O", 0.7837, 0.4675, 0.9217], ["O", 0.5201, 0.5547, 0.6228], ["O", 0.2156, 0.5263, 0.7373], ["Ge", 0.6636, 0.4796, 0.9482], ["Ga", 0.6017, 0.4336, 0.8871], ["Ga", 0.0312, 0.2274, 0.9325], ["O", 0.6213, 0.9774, 0.6748], ["Ga", 0.3986, 0.0999, 0.8916], ["Ga", 0.3072, 0.7243, 0.741], ["N", 0.341, 0.8424, 0.773], ["Ga", 0.4457, 0.2015, 0.7982], ["Ga", 0.991, 0.8354, 0.6389], ["O", 0.2112, 0.3297, 0.6224], ["O", 0.6012, 0.8557, 0.9063], ["N", 0.0396, 0.4007, 0.9155], ["O", 0.0509, 0.0081, 0.6208], ["O", 0.2196, 0.1579, 0.6743], ["Ge", 0.97, 0.7163, 0.8022], ["O", 0.9405, 0.061, 0.6998], ["O", 0.0269, 0.3411, 0.7907], ["Ge", 0.6137, 0.9696, 0.7494], ["Ga", 0.5111, 0.4736, 0.7629], ["Ga", 0.5622, 0.8089, 0.695], ["O", 0.8139, 0.89, 0.6576], ["O", 0.2698, 0.0984, 0.7825], ["O", 0.3505, 0.1698, 0.6214], ["Ga", 0.6839, 0.6376, 0.8322], ["N", 0.6682, 0.3254, 0.6231], ["Ge", 0.1669, 0.0473, 0.9424], ["Ge", 0.5007, 0.51, 0.6916], ["N", 0.0847, 0.1902, 0.7546], ["Ge", 0.1549, 0.9126, 0.8516], ["Ge", 0.9435, 0.1567, 0.7273], ["O", 0.8111, 0.1007, 0.7571], ["O", 0.7877, 0.6386, 0.9635], ["O", 0.1085, 0.7714, 0.6224], ["O", 0.6418, 0.009, 0.864], ["Ga", 0.1764, 0.5247, 0.9439], ["O", 0.6721, 0.8398, 0.9593], ["Ga", 0.3412, 0.5051, 0.6406], ["N", 0.7226, 0.5698, 0.8651], ["O", 0.5235, 0.5412, 0.7281], ["N", 0.5885, 0.6809, 0.6754], ["O", 0.2784, 0.4055, 0.8464], ["Ga", 0.9629, 0.335, 0.8789], ["Ga", 0.4859, 0.0056, 0.6932], ["O", 0.4938, 0.0039, 0.6226], ["O", 0.4748, 0.9401, 0.9616], ["Ge", 0.6682, 0.7155, 0.6408], ["O", 0.0455, 0.7946, 0.876], ["Ga", 0.6814, 0.0641, 0.9049], ["O", 0.6977, 0.3683, 0.7202], ["Ge", 0.1685, 0.9982, 0.6891], ["O", 0.3568, 0.6408, 0.9627], ["Ga", 0.0603, 0.4991, 0.7113], ["O", 0.3176, 0.7598, 0.9228], ["O", 0.1811, 0.1891, 0.9203], ["Ge", 0.3384, 0.9153, 0.9367], ["O", 0.9423, 0.5469, 0.7983], ["O", 0.5502, 0.0793, 0.7317], ["O", 0.9726, 0.474, 0.6206], ["O", 0.8135, 0.7029, 0.6233], ["O", 0.0149, 0.5197, 0.9605], ["Ge", 0.0272, 0.4662, 0.8145], ["O", 0.409, 0.8187, 0.8333], ["O", 0.4364, 0.2658, 0.878], ["O", 0.1214, 0.5858, 0.6745], ["O", 0.5721, 0.5704, 0.801], ["Ga", 0.8609, 0.7352, 0.8814], ["O", 0.5382, 0.1784, 0.6751], ["N", 0.111, 0.6825, 0.7243], ["O", 0.8144, 0.7726, 0.9156], ["Ga", 0.1972, 0.1703, 0.6377], ["O", 0.958, 0.4193, 0.8472], ["Ge", 0.9659, 0.0579, 0.8496], ["O", 0.3346, 0.44, 0.6763], ["Ge", 0.8312, 0.9027, 0.9375], ["O", 0.8305, 0.9002, 0.8669], ["Ga", 0.5036, 0.0032, 0.8388], ["O", 0.6714, 0.8915, 0.726], ["Ga", 0.2903, 0.2483, 0.8523], ["Ga", 0.3912, 0.4599, 0.816], ["Ga", 0.219, 0.7619, 0.6907], ["Ga", 0.1354, 0.6221, 0.6362], ["O", 0.317, 0.1748, 0.9625], ["Ga", 0.174, 0.3905, 0.7623], ["Ge", 0.2213, 0.1269, 0.7496], ["O", 0.5022, 0.4751, 0.9666], ["O", 0.8502, 0.0584, 0.9212], ["Ge", 0.2892, 0.766, 0.8069], ["N", 0.8398, 0.1721, 0.6258], ["O", 0.603, 0.4496, 0.6744], ["O", 0.5721, 0.707, 0.8487], ["O", 0.8905, 0.0533, 0.8173], ["N", 0.1346, 0.0642, 0.8489], ["N", 0.1446, 0.9791, 0.7267], ["N", 0.9951, 0.9916, 0.9584], ["Ga", 0.9458, 0.1445, 0.7854], ["O", 0.5259, 0.4249, 0.9214], ["O", 0.2511, 0.9938, 0.916], ["Ge", 0.8213, 0.3222, 0.6352], ["O", 0.7854, 0.2533, 0.9005], ["O", 0.6563, 0.3315, 0.9643], ["O", 0.6454, 0.8407, 0.6201], ["O", 0.8721, 0.7558, 0.8242], ["O", 0.8546, 0.2357, 0.9583], ["O", 0.2979, 0.948, 0.6796], ["Ge", 0.6762, 0.3503, 0.6847], ["Ga", 0.0503, 0.7955, 0.7379], ["N", 0.3957, 0.8045, 0.7061], ["N", 0.0144, 0.8437, 0.677], ["Ge", 0.8596, 0.8564, 0.6955], ["O", 0.3391, 0.9896, 0.8599], ["O", 0.5007, 0.0489, 0.9135], ["O", 0.9947, 0.1935, 0.8711], ["O", 0.5452, 0.1255, 0.812], ["O", 0.9746, 0.7916, 0.771], ["N", 0.1822, 0.3583, 0.9587], ["O", 0.4222, 0.3065, 0.8242], ["O", 0.8327, 0.3713, 0.671], ["O", 0.1447, 0.8078, 0.8204], ["O", 0.9577, 0.3169, 0.7198], ["Ge", 0.6456, 0.8489, 0.8696], ["Ga", 0.4914, 0.7899, 0.9412], ["O", 0.3763, 0.2435, 0.7316], ["Ge", 0.8727, 0.3754, 0.934], ["N", 0.2969, 0.631, 0.6244], ["Ga", 0.5049, 0.1634, 0.6355], ["O", 0.3361, 0.4252, 0.7789], ["O", 0.1997, 0.893, 0.9611], ["Ga", 0.7328, 0.0029, 0.6444], ["N", 0.4725, 0.8278, 0.7694], ["O", 0.2071, 0.5833, 0.8103], ["O", 0.563, 0.3386, 0.7722]]}, "definitions": "The barrier for holes is the channel's valence edge less the insulator's, and that for electrons is the insulator's conduction edge less the channel's. By our own rule, the glass's valence edge passes over one filled level for every 20 anions, which in oxides usually puts it 0.2 to 0.7 eV under the highest, and with nitrogen can put it further. Its conduction edge passes over up to as many empty levels that are spread over fewer than ten atoms.", "run_times": ["r²SCAN and HSE06 on the channel's crystal (4 atoms): 11 s on 16 vCPUs (Intel Xeon).", "melt, quench and vibrations of the glass with PET-MAD, 6 runs (122 atoms): 2,228 to 2,553 s each on 4 vCPUs (AMD EPYC).", "r²SCAN relaxation of the glass in the DFT code, 6 runs (122 atoms): 348 to 610 s each on 16 vCPUs (Intel Xeon).", "levels of the glass in the DFT code, once with HSE06 and twice with dielectric-dependent PBE0, 6 runs (122 atoms): 679 to 1,600 s each on 16 vCPUs (Intel Xeon).", "melt and quench of the insulator on the channel with PET-MAD, 10 runs (304 atoms): 1,216 to 1,947 s each on 16 vCPUs (AMD EPYC).", "r²SCAN relaxation of the stack in the DFT code, 10 runs (394 atoms): 496 to 2,121 s each on 16 vCPUs (Intel Xeon)."]}